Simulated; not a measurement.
{"property": "adsorption energy beyond DFT", "adsorbate": "InMe3", "adsorbate_name": "trimethylindium", "adsorbate_formula": "C3H9In", "surface": "amorphous SiO₂ with 4.1 OH per nm²", "series": ["Adsorption of the compounds MMe3 on amorphous SiO₂ with 4.1 OH per nm², changing the central atom M", "Adsorption of InMe3 on hydroxylated amorphous oxides, changing the oxide", "Adsorption of InMe3 on hydroxylated SiO₂, changing its form and face", "Adsorption of InMe3 on the metals, nitrides and oxides that meet in selective deposition, changing the surface", "Adsorption of InMe3 on amorphous SiO₂, changing how the surface is ended"], "definition": "The energy of the slab with one adsorbate, less those of the relaxed clean slab and the free adsorbate, so that a negative one means binding. It has no zero-point, thermal or spin–orbit term.", "slab": "The slab was cut from a glass that the learned potential PET-MAD-S 1.6 quenched from the melt, and that r²SCAN+rVV10 relaxed to zero stress. Its lower part is held, and the cut bonds there are capped with H or OH. That potential chose which silanols to condense, and annealed the top, and r²SCAN+rVV10 then chose among several forms. Its cell has 60 O, 29 Si and 12 H, and one adsorbate on one side, which is 0.69 per nm².", "structures": "A value beyond DFT is from single points on r²SCAN+rVV10's lattice and structures, and not at its own minimum. The structure with the adsorbate is the lowest found in which it stays whole, from poses that learned potentials proposed. Its In is bonded to 1 O of the surface.", "methods": {"RPA": "Exact exchange and the RPA's correlation on PBEsol's orbitals, with PAW, cutoffs of 570 eV for the orbitals and 200 eV for the response, and the DFT code's own corrections for that cutoff and for the mesh. It takes the whole slab, without spin, in a cell 24 Å high, with the Γ point, and the free adsorbate in a box. rSE adds renormalised single excitations.", "CCSD(T)-corrected": "The slab's value in RPA+rSE, plus CCSD(T)'s less RPA+rSE's on the slab's atoms that lie round the adsorbate, which are cut alike from the clean slab. With H on their 14 cut bonds they make a cluster of 2 separate pieces, H12O8Si5 and H6O3Si2. CCSD(T) is MP2, extrapolated from triple- and quadruple-zeta sets with half of the counterpoise correction, plus its difference from MP2 in the smaller set, with frozen cores, frozen natural orbitals and a tolerance of 1 meV. The sets are correlation-consistent, with diffuse functions on O, and core–valence ones on In, with a pseudopotential past Ni. The cluster's RPA is extrapolated like its MP2, and its functionals take the larger set.", "the functionals": "Plane-wave PAW DFT, with a dipole correction and Gaussian smearing of 0.01 eV, extrapolated to none. r²SCAN+rVV10 relaxed the slabs at a cutoff of 570 eV with the Γ point. rev-vdW-DF2, RPBE-D3, HSE06-D3 and ωB97M-V are self-consistent single points on those structures, at 510 eV (570 for ωB97M-V). D3 is the dftd3 library's, with zero damping for RPBE and Becke–Johnson damping for HSE06. The free adsorbate is in a box, at Γ, relaxed from a conformer that the learned potential OrbMol chose. The DFT code's cutoffs are the middle of a smooth edge, and its single points have its search for lower electronic states. The slab's runs have no spin, and that with the adsorbate was tested for a magnetic state."}, "known_errors": {"beyond DFT": "This sort of face and adsorbate is unchecked against measurements. Against 14 measured energies of small molecules on hydroxylated silica, CCSD(T)-corrected erred by 0.43 eV (79%) on average, nearly all by binding too strongly, which missed our marks; r²SCAN+rVV10 erred by 0.51 eV (95%) in the same cases. All but one set a powder against the best site of one patch of glass, which is a hollow or a strained Si. In tests of convergence alone, a finer mesh or a higher response cutoff moved the RPA by 0.01 eV (1%) on average. A larger cluster moved the corrected value by 0.01 eV (1%). It also keeps the difference between RPA+rSE in plane waves and in Gaussians, which was 0.02 eV (2%) on average and 0.09 eV at most.", "the functionals": "Against 14 measured energies of small molecules on hydroxylated silica, r²SCAN+rVV10 failed our check. It missed them by 0.51 eV on average (95% of their mean), mostly binding too strongly, and changes between like cases by 0.30 eV (326%). The other methods' errors in the energies were 83% in rev-vdW-DF2, 78% in RPBE-D3, 101% in HSE06-D3 and 93% in ωB97M-V. All but one of those cases set a powder against the best site of a small patch of glass, which has deep hollows and strained Si. They leave out additions across a Si–O bond, by a rule made after the first results. On quartz, the one crystal, r²SCAN+rVV10's error was 5%. None of those adsorbates had In. In 76 adsorptions of molecules on silicon and, less often, its oxide and nitride, mostly weak ones, the mean differences from our values corrected to CCSD(T) were 8% (0.05 eV) for r²SCAN+rVV10, 10% for rev-vdW-DF2, 12% for ωB97M-V, 15% for RPBE-D3 and 17% for HSE06-D3. In 70 random cases, two searches that were at least as thorough as this one differed by over 0.05 eV in five (by up to 1.2 eV, or about 50%), and in a sixth only one of them found a minimum with the molecule whole. So a lower structure is missed in a few per cent or more. In 25 cases, 1.3 to 2 times the area moved the energy by 0.02 eV on average (1%), and 0.19 at most. In 27 cases on nine crystalline faces, a slab half as thick again moved it by 0.01 eV on average (1%) and 0.08 at most, but on rutile TiO₂(110) the thickness moved it by up to 0.3 eV (12%). "}, "notes": ["This is one patch of 1.5 nm² of one glass, whose sites differ from each other and from other patches'. It has strained small rings, and hollows about 5 Å deep.", "The energies here count from a higher, metastable form."], "doubts": ["Some of these results are doubtful; see the notes after them."], "adsorption_energy_eV": {"CCSD(T)-corrected": -0.7, "RPA+rSE": -0.76, "RPA": -0.58, "r²SCAN+rVV10": -0.85, "rev-vdW-DF2": -0.62, "RPBE-D3": -0.58, "HSE06-D3": -0.8, "ωB97M-V": -0.85}, "agreement": "All the methods agree on the sign.", "by_how_much_each_binds_more_than_that_CCSD(T)_value_percent": {"RPA+rSE": 9, "RPA": -17, "r²SCAN+rVV10": 21, "rev-vdW-DF2": -11, "RPBE-D3": -17, "HSE06-D3": 14, "ωB97M-V": 21}, "parts_of_RPA+rSE_eV": {"without_correlation": 0.39, "RPA_correlation": -0.97, "single_excitations": -0.18}, "the_cluster": {"adsorption_energy_on_it_alone_eV": {"r²SCAN+rVV10": -0.45, "ωB97M-V": -0.42, "Hartree–Fock": 0.31, "MP2": -0.39, "RPA": -0.28, "RPA+rSE": -0.44, "CCSD(T)": -0.38}, "the_slab's_CCSD(T)_value_with_r²SCAN+rVV10_in_place_of_RPA+rSE_eV": -0.78, "whole_counterpoise_correction_of_extrapolated_MP2_eV": 0.014, "largest_T1_diagnostic": 0.012, "structure": {"about": "In Å, with z along the outward normal. The cluster's last 14 H are its caps.", "adsorbate": ["In 0.00 0.00 0.00", "C -1.50 1.42 0.64", "H -1.19 2.45 0.43", "H -1.63 1.32 1.72", "H -2.46 1.23 0.17", "C -0.44 -2.13 -0.20", "H -1.10 -2.52 0.57", "H 0.51 -2.66 -0.18", "H -0.93 -2.22 -1.17", "C 2.12 0.50 0.09", "H 2.61 0.27 -0.86", "H 2.23 1.55 0.35", "H 2.62 -0.10 0.86"], "cluster": ["Si 3.97 0.41 -4.56", "O -1.58 1.14 -4.65", "O 2.90 1.04 -3.49", "Si -4.06 0.08 -3.41", "Si -1.52 1.18 -3.00", "O 2.25 -3.44 -2.46", "Si 2.67 2.57 -2.90", "Si 1.18 -4.61 -2.88", "Si -0.23 3.78 -2.52", "O -2.88 0.54 -2.43", "O -1.42 2.68 -2.47", "O 1.12 2.85 -2.56", "Si 3.85 -3.69 -2.47", "O 4.70 -2.39 -1.96", "O -0.29 0.24 -2.45", "H 0.52 0.20 -2.98", "O 3.64 2.81 -1.63", "H 3.55 2.20 -0.89", "O -0.01 -4.72 -1.79", "H -0.27 -3.94 -1.26", "O -0.31 4.67 -1.20", "H -0.34 5.64 -1.28", "H 3.29 -0.14 -5.76", "H 4.86 1.52 -4.98", "H 4.77 -0.74 -4.06", "H -0.84 1.23 -5.25", "H -3.48 -0.86 -4.40", "H -4.63 1.29 -4.06", "H -5.05 -0.63 -2.57", "H 3.08 3.58 -3.91", "H 0.62 -4.33 -4.23", "H 1.89 -5.91 -2.93", "H -0.49 4.57 -3.76", "H 4.23 -4.01 -3.87", "H 4.09 -4.84 -1.57", "H 5.32 -2.00 -2.58"]}}, "notes_on_the_results": {"doubts": ["CCSD(T)'s value moves by 0.07 eV if r²SCAN+rVV10 takes RPA+rSE's place, so it is less sure than usual."]}, "run_times": ["r²SCAN+rVV10 and ωB97M-V on capped clusters or the free adsorbate, in a quadruple-zeta basis, in the DFT code (49 atoms): 10 s on one H200.", "r²SCAN+rVV10 and ωB97M-V on capped clusters or the free adsorbate, in a quadruple-zeta basis, in the DFT code (13 atoms): 13 s on 16 vCPUs (Intel Xeon).", "MP2 on capped clusters or the adsorbate, in triple- and quadruple-zeta bases, in the DFT code (49 atoms): 123 s on one H200.", "MP2 on capped clusters or the adsorbate, in triple- and quadruple-zeta bases, in the DFT code (13 atoms): 10 s on 16 vCPUs (AMD EPYC).", "the RPA on PBEsol's orbitals, for capped clusters or the adsorbate, in triple- and quadruple-zeta bases, in the DFT code (49 atoms): 109 s on one H200.", "the RPA on PBEsol's orbitals, for capped clusters or the adsorbate, in triple- and quadruple-zeta bases, in the DFT code (13 atoms): 15 s on 16 vCPUs (AMD EPYC).", "CCSD(T) on capped clusters or the free adsorbate, in a triple-zeta basis, in the DFT code (49 atoms): 37 s on one H200.", "CCSD(T) on capped clusters or the free adsorbate, in a triple-zeta basis, in the DFT code (13 atoms): 19 s on 16 vCPUs (AMD EPYC).", "the RPA on PBEsol's orbitals, in the DFT code, 2 runs (101 to 114 atoms): 70 to 87 s each on one H200.", "the RPA on PBEsol's orbitals, for the free adsorbate, in the DFT code (13 atoms): 40 s on one H200."]}